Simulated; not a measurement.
{"formula": "CoRuMnSn", "space_group": "Fm-3m", "property": "random alloy", "of": {"alloy": "(Co1-xRux)2MnSn", "x": 0.5}, "method": {"name": "r²SCAN on a special quasirandom cell of 64 atoms, at 0 K and without the entropy of mixing", "program": "The DFT code, and icet 4.0 for the arrangement", "known_error": "We have no test on such alloys, and in our tests on eight alloys of two metals, the mixing energy missed the measured or fitted one by 17 meV per atom on average, and by 48 in Cu–Au."}, "notes": ["In our tests on small cells of metals, the k-points left errors of up to 4 meV per atom in the mixing energy. That couldn't be checked here, and the error may be larger.", "In our tests on metals, r²SCAN made strong magnets' moments 14% too large on average, and gave moments to many that have no magnetic order, which can also shift a mixing energy.", "Spin–orbit coupling is left out, though it is strong on Ru, and can change or remove the moments, and with them the order and any gap.", "The distances are means over each shared site's 8 nearest atoms.", "r²SCAN puts the magnetic metals Cr, Fe and Co too low in energy beside many of their compounds, so one that has been made can seem unstable, most of all where that element is among its competing phases. In our tests, the formation energies of CoSb, Co₂P, Zr₂Co, HfCo₂, FeGe, FeSi and Cr₃Si lay about 0.1 to 0.2 eV per atom above measured ones, but those of Pt's alloys with Cr or Fe (CrPt₃, FePt, FePt₃ and Fe₃Pt) lay about as far below. r²SCAN puts grey tin, the reference for Sn, about 0.1 eV per atom too far below white tin, the metal (against the real difference in Mehl et al., arXiv:2010.07168). So a metal's formation energy can be about 0.1 eV too high for each Sn atom, as our fit to measured intermetallics also finds, with a wide scatter. That changes its energy above the hull only where elemental Sn is a competing phase."], "values": {"mixing_energy_meV_per_atom": 28.5, "interaction_parameter_eV_per_shared_site": 0.228, "formation_energy_eV_per_atom": -0.147, "net_spin_moment_μB_per_atom": 1.08, "mean_sizes_of_spin_moments_in_atomic_spheres_μB": {"Co": 1.26, "Ru": 0.23, "Mn": 3.49}, "density_g_per_cm3": 9.75, "volume_Å3_per_atom": 14.21, "volume_above_vegards_law_percent": 1.2, "mean_nearest_neighbour_distances_Å": {"Co–Mn": 2.62, "Co–Sn": 2.62, "Ru–Mn": 2.66, "Ru–Sn": 2.67}}, "structure": {"cell": {"a": 6.103}, "sites": [[{"Co": 0.5, "Ru": 0.5}, "8c", 0.25, 0.25, 0.25], ["Mn", "4a", 0, 0, 0], ["Sn", "4b", 0.5, 0.5, 0.5]], "relaxed_in": "r²SCAN", "starting_structure": "one between the relaxed Co2MnSn and Ru2MnSn, both begun in the structure of Co2MnSn, which is a measured one from the Crystallography Open Database"}, "ground_state": {"method": "r²SCAN", "program": "dft", "energy_above_hull_meV_per_atom": 37}, "notes_on_the_results": {"notes": ["Among measured and predicted phases the hull is of Ru2MnSn (Fm-3m), MnCo2 (Cmmm), Ru3Sn7 (Im-3m) and Mn2Co (I4/mmm), and lies 8 meV per atom below the end members in this structure, from which the mixing energy is taken.", "The cell's spins were started in the ferromagnetic order that was found for Co2MnSn. Another cell, which was started in Ru2MnSn's order, gave a mixing energy of 49.3 meV per atom, at x = 0.5. No other start was tried, so a lower state may exist, and a real alloy's spins may be disordered. The mixing energy is taken from each end member's own lowest state, which for Ru2MnSn is antiferromagnetic.", "Of its spins, 9 of the 9 on Ru ended against the net moment, and none had turned over.", "The structure is the supercell's average, in Co2MnSn's symmetry, and the atoms lie up to 0.12 Å from its sites. A learned potential took the relaxation's first steps, and DFT finished it.", "The formation energy is relative to ferromagnetic fcc Co (lower in r²SCAN than its usual form), hcp Ru, antiferromagnetic δ-Mn (lower in r²SCAN than its usual form) and grey Sn."]}, "run_times": {"this_property": ["r²SCAN single point, 10 runs (spin-polarised): from 4 s (4 atoms, 6×6×6 k-mesh) to 51 s (8 atoms, 864 k-points) on 4 vCPUs, summing to 3.0 min.", "r²SCAN relaxation, 4 runs (spin-polarised): from 6 s (4 atoms, 9×9×9 k-mesh, 4 steps) to 2.0 min (8 atoms, 392 k-points, 9 steps) on 4 vCPUs, summing to 2.9 min.", "r²SCAN relaxation (16 atoms, 200 k-points, spin-polarised, 5 steps): 18 s on 16 vCPUs (AMD EPYC).", "r²SCAN single point, 2 runs (spin-polarised, light settings): 29 s (4 atoms, 1,024 k-points) and 2.6 min (8 atoms, 512 k-points) on 4 vCPUs (Intel Xeon).", "r²SCAN single point with band energies (4 atoms, 16×16×16 k-mesh, bands at 145 k-points, spin-polarised): 16 s on 4 vCPUs (Intel Xeon 6975P-C).", "r²SCAN single point with density of states (4 atoms, 14×14×14 k-mesh, spin-polarised): 5 s on 16 vCPUs (AMD EPYC).", "r²SCAN+SOC single point with density of states (4 atoms, 14×14×14 k-mesh): 2.7 min on 4 vCPUs (AMD EPYC 9R45).", "The learned potential PET-OMat, first guess at the structure, which DFT may not use (4 atoms): 6 s on 4 vCPUs (Intel Xeon).", "r²SCAN single point, 6 runs (spin-polarised): from 3 s (4 atoms, 9×9×9 k-mesh, light settings) to 20 s (8 atoms, 512 k-points, light settings) on 4 vCPUs, summing to 56 s.", "r²SCAN single point, 6 runs (spin-polarised): from 8 s (8 atoms, 864 k-points) to 11 min (64 atoms, 5×5×5 k-mesh) on 16 vCPUs, summing to 20 min.", "r²SCAN relaxation (4 atoms, 9×9×9 k-mesh, spin-polarised, 4 steps): 9 s on 4 vCPUs (Intel Xeon).", "r²SCAN relaxation, 4 runs (spin-polarised): from 8 s (4 atoms, 15×15×15 k-mesh, 4 steps) to 16 min (64 atoms, 48 k-points, 5 steps) on 16 vCPUs (AMD EPYC), summing to 21 min.", "r²SCAN single point with band energies (8 atoms, 864 k-points, bands at 180 k-points, spin-polarised): 14 s on 16 vCPUs (AMD EPYC).", "The learned potential PET-OMat, relaxations of the shaken end members, with the choice of their supercell, 2 runs (64 atoms): 17 to 18 s each on 4 vCPUs (Intel Xeon).", "icet and the learned potential PET-OMat, search for a special quasirandom structure, and its relaxation to start DFT from, 2 runs (64 atoms): 19 to 22 s each on 4 vCPUs (Intel Xeon).", "Together these used 12 vCPU-hours.", "Of these, the runs added for a random alloy's supercell (methods run: r²SCAN, a learned potential) used 12 vCPU-hours.", "A calculation may also rest on runs that weren't added for it.", "Its runs, timed or not, include those on its pure end members."]}}